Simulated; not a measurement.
{"formula": "Hf3IrAl3Ge2", "space_group": "P-62m", "property": "Bader charges", "method": {"name": "r²SCAN, with Bader's analysis of the density", "program": "our DFT code", "known_error": "In our tests on over 100 crystals, our DFT code's and VASP's mean charges of an element differed by 0.01 e in the median, and by about 0.3 e at most, in perchlorates, where our DFT code's match a calculation with all the electrons."}, "notes": ["A Bader charge is not an oxidation state: in a salt it's usually smaller, and in an alloy it also counts how the atoms share the space.", "Our own script averages the atoms' charges, and gives any maximum of the density on a bond between two like atoms of a non-metal or metalloid to those atoms.", "Electrons between the atoms, as in an electride, count as an atom's unless the density has a maximum there.", "The values leave out spin–orbit coupling."], "caution": "The crystal's structure or ground state is in some doubt; see the notes after the results.", "values": {"mean_charges_e": {"Hf": 1.44, "Ir": -4.42, "Al": 1.67, "Ge": -2.45}, "mean_basin_volumes_Å3": {"Hf": 15.0, "Ir": 33.3, "Al": 7.6, "Ge": 26.1}}, "structure": {"cell": {"a": 6.674, "c": 3.972}, "sites": [["Hf", "3f", 0.4115, 0, 0], ["Ir", "1a", 0, 0, 0], ["Al", "3g", 0.7611, 0, 0.5], ["Ge", "2d", "1/3", "2/3", 0.5]], "relaxed_in": "r²SCAN", "starting_structure": "a calculated one from the Alexandria database"}, "ground_state": {"method": "r²SCAN", "program": "our DFT code", "energy_above_hull_meV_per_atom": 79, "magnetic_order": "ferromagnetic"}, "notes_on_the_results": {"notes": ["The remaining notes are on the crystal's structure and ground state.", "DFT often gives a metal weak moments that the real one lacks, so this one's may not be real.", "The moments vanish in a run with spin–orbit coupling, so the magnetic order that is given may exist only without it."]}, "run_times": {"this_property": ["Our DFT code, r²SCAN single point with Bader charges (9 atoms, 832 k-points, spin-polarised): 2.2 min on 4 vCPUs (AMD EPYC)."]}}